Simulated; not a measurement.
{"formula": "KTb2CuS4", "space_group": "Cmcm", "property": "lattice thermal conductivity", "of": {"temperature_K": 600}, "method": {"name": "the phonons' Boltzmann equation with three-phonon, four-phonon and isotope scattering, and wave-like tunnelling between branches, on forces from r²SCAN", "program": "Our DFT code, phono3py 4.13 and FourPhonon 1.3, with our own scripts for the force constants", "known_error": "In our test of r²SCAN near 300 K on 7 crystals with such strongly damped phonons, it was typically a factor of 1.4 from the measured value, and mostly too low."}, "notes": ["The conductivity is a mean over directions, for the perfect lattice as it is at 0 K, whether or not that survives to this temperature.", "The force constants were fitted to the forces in 86 randomly displaced supercells, with Born charges found by perturbation theory in our DFT code with r²SCAN.", "The strongest bonds set the cubic forces' share, which says little of a loosely held atom.", "The carriers' medians are weighted by the heat that each mode carries, and that of the free path needn't be the product of the other two. These medians follow whichever modes still carry the heat, so more scattering can raise them.", "Branches are counted from the lowest at each wavevector.", "The phonons' mesh has 650 wavevectors, and a listed mode's share of the heat is that of all its equivalent wavevectors together. The modes nearest Γ also stand for the longer waves that the mesh misses, so their shares, and those of the lowest frequencies, depend on the mesh. The four-phonon rates are sampled at random, so the lifetime and share of a mode that is scattered mostly that way can be far off.", "Tunnelling between branches is in the conductivity, and is left out of the shares of the heat and of the medians.", "The 4f levels of Tb, which scatter phonons and hold heat in a real crystal, are left out.", "An element's sites are numbered in the order in which the structure lists them.", "Wavevectors q are in the reciprocal axes of the conventional cell.", "Our tests of these vibrations against measurement had no crystal with a partly filled 4f shell in the core.", "The remaining notes are on the crystal's structure and ground state.", "Tb is calculated as trivalent, with its 4f electrons held in the core, so their moment and levels are left out. Its PAW file is pslibrary's, regenerated with an added f projector that was set by agreement with VASP.", "r²SCAN puts Cu's and Ag's filled d levels too high, so such a compound's gap is typically 0.6 to 1.1 eV too narrow, and can close."], "caution": "Some of these results are doubtful; see the notes after them.", "structure": {"cell": {"a": 3.96, "b": 13.501, "c": 13.713}, "sites": [["K", "4c", 0, 0.1085, 0.25], ["Tb", "8f", 0, 0.3655, 0.0628], ["Cu", "4c", 0, 0.8369, 0.25], ["S", "4a", 0, 0, 0], ["S", "4c", 0, 0.4303, 0.25], ["S", "8f", 0, 0.2632, 0.6121]], "relaxed_in": "r²SCAN", "starting_structure": "a measured one from the Crystallography Open Database"}, "values": {"conductivity_W_per_m_K": 1.5, "conductivity_by_axis_W_per_m_K": {"a": 2.1, "b": 1.1, "c": 1.2}, "isotopically_pure_conductivity_W_per_m_K": 1.5, "conductivity_in_100_nm_grains_W_per_m_K": 1.2, "conductivity_by_axis_within_one_100_nm_grain_W_per_m_K": {"a": 1.8, "b": 0.78, "c": 0.95}, "frequency_below_which_heat_is_carried_in_100_nm_grains_cm-1": {"50%": 52, "90%": 99}, "percent_of_heat_by_the_lowest_three_branches_in_100_nm_grains": 58, "lattice_thermal_diffusivity_mm2_per_s": 0.82, "isochoric_heat_capacity_MJ_per_m3_K": 1.78, "heat_carriers": {"median_free_path_nm": 16, "median_speed_km_per_s": 2.2, "median_lifetime_ps": 7.3, "percent_of_heat_capacity_that_carries_half_the_heat": 0.87}, "frequency_below_which_heat_is_carried_cm-1": {"50%": 44, "90%": 91}, "percent_of_heat_by_frequency_cm-1": {"0 to 20": 10, "20 to 40": 35, "40 to 60": 24, "60 to 80": 17, "80 to 100": 7, "100 to 120": 2, "120 to 140": 1, "over 140": 4}, "percent_of_heat_by_branch": {"1": 24, "2": 22, "3": 19, "4": 9, "5": 8, "6": 2, "7 to 48": 17}, "modes_that_carry_the_most_heat": [{"branch": 3, "at": "q = (0, 1/5, 0)", "equivalent_wavevectors": 2, "frequency_cm-1": 20, "speed_km_per_s": 4.0, "lifetime_ps": 47, "percent_of_heat": 3.4}, {"branch": 3, "at": "q = (0, 0, 1/5)", "equivalent_wavevectors": 2, "frequency_cm-1": 23, "speed_km_per_s": 4.4, "lifetime_ps": 37, "percent_of_heat": 3.1}, {"branch": 3, "at": "q = (0, 1/5, 1/5)", "equivalent_wavevectors": 4, "frequency_cm-1": 29, "speed_km_per_s": 3.9, "lifetime_ps": 18, "percent_of_heat": 2.2}, {"branch": 1, "at": "q = (0, 1/5, 1/5)", "equivalent_wavevectors": 4, "frequency_cm-1": 16, "speed_km_per_s": 2.3, "lifetime_ps": 51, "percent_of_heat": 2.1}, {"branch": 2, "at": "q = (1/13, 0, 1/5)", "equivalent_wavevectors": 4, "frequency_cm-1": 23, "speed_km_per_s": 2.8, "lifetime_ps": 26, "percent_of_heat": 2.0}, {"branch": 3, "at": "q = (1/13, 0, 0)", "equivalent_wavevectors": 2, "frequency_cm-1": 32, "speed_km_per_s": 4.8, "lifetime_ps": 13, "percent_of_heat": 1.9}, {"branch": 2, "at": "q = (1/13, 1/5, 1/5)", "equivalent_wavevectors": 8, "frequency_cm-1": 26, "speed_km_per_s": 2.7, "lifetime_ps": 17, "percent_of_heat": 1.9}, {"branch": 2, "at": "q = (1/13, 1/5, 0)", "equivalent_wavevectors": 4, "frequency_cm-1": 21, "speed_km_per_s": 2.5, "lifetime_ps": 26, "percent_of_heat": 1.6}], "heat_capacity_weighted_anharmonic_linewidth_percent_of_frequency": 5.0, "cubic_forces_at_classical_thermal_displacements_percent_of_harmonic": 29, "four_phonon_percent_of_heat_carrying_phonons_scattering": 21, "tunnelling_percent_of_conductivity": 13}, "ground_state": {"method": "r²SCAN", "program": "our DFT code", "energy_above_hull_meV_per_atom": 0, "magnetic_order_without_4f_moments": "none"}, "notes_on_the_results": {"notes": ["The conductivity would be 30% higher without four-phonon scattering, and 1% lower in the relaxation-time approximation.", "Our own correction for the longest sound waves, which phono3py's mesh samples poorly, gives 10% of the conductivity.", "The grains' walls are taken to scatter every phonon. The conductivity in grains includes 0.19 W/(m K) of tunnelling, which was calculated again with the walls' scattering added to the modes' widths. The values by axis within one grain include tunnelling.", "Tunnelling isn't calculated again for the mean values without four-phonon scattering and with one isotope of each element, but is held at 0.19 W/(m K).", "By the fitted force constants, the lowest optical mode at Γ is 37 cm⁻¹, moving the atoms mostly along b, with 66% of its kinetic energy on Tb and 24% on S (12% on S1 and 11% on S3); and the lowest mode of the waves that double the cell, at q = (0, 0, 1/2), is 25 cm⁻¹, moving the atoms mostly along b, with 63% of its kinetic energy on Tb and 23% on S (11% on S3). Under 40 cm⁻¹ the fit can be off by tens of cm⁻¹, and can hide a weak instability. A mode can be low because its atoms are heavy, so these shares needn't show which atom is held most loosely.", "At 600 K its phonons are strongly damped. Heat then also shifts their frequencies, which is left out, and can change the value by a third or more.", "A separate calculation of its harmonic spectrum, by frozen waves, found no imaginary mode at its own wavevectors."]}, "run_times": {"this_property": ["Drawing of randomly displaced supercells: 2 s on 4 vCPUs (AMD EPYC).", "Our DFT code, r²SCAN single point, 90 runs: from 14 s (48 atoms, 2×2×2 k-mesh) to 69 s (80 atoms, 16 k-points) on 16 vCPUs, summing to 43 min.", "Our DFT code, r²SCAN DFPT permittivity and Born charges with their ground state (16 atoms, 80 k-points, 320-point k-mesh for the field's response in a reduced basis): 4.8 min on 16 vCPUs (AMD EPYC).", "phono3py and FourPhonon, phonon Boltzmann transport with three-phonon scattering and randomly sampled four-phonon processes, after a fit of force constants to given forces (16 atoms, 650 three-phonon q-points): 4.5 min on 16 vCPUs (AMD EPYC).", "Together these used 14 vCPU-hours."]}}